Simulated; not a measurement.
{"formula": "CuBO2", "space_group": "I-42d", "property": "point defect", "of": {"defect": "O vacancy"}, "method": {"name": "r²SCAN supercell at one k-point, searched from several starting structures in PBEsol, corrected for its size, and set against HSE06's band edges", "program": "VASP 6.6.1, with our DFT code for the band edges and the permittivity, and pydefect 0.10.1 for the correction", "known_error": "Seven anion vacancies' levels were 0.6 eV from measured ones on average; formation energies were 0.5 eV off for Schottky and Frenkel pairs, nearly all in halides, and a like calculation of neutral oxygen vacancies was 0.8 eV off."}, "notes": ["Charges from +2 to 0 were calculated, in a supercell of 104 atoms whose images lie 9.7 Å apart. There, at one mean-value k-point, away from Γ, VASP relaxed six defect structures with PBEsol, and then, with r²SCAN, the best at each charge that the defect held. A relaxation stops, often at its first step in the second functional, once it is predicted to gain under 4 meV more in the first or 8 meV in the second, and that gain is counted. One that runs out of steps may have up to 50 meV left. The size correction (after Kumagai and Oba) uses a static permittivity of 9.9 to 11.2 by axis.", "The remaining notes are on the crystal's structure and ground state.", "r²SCAN binds monovalent Cu in oxides too weakly against divalent Cu and the metal, by about 0.1 eV for each Cu atom in our test against measurement. So it makes Cu₂O unstable against CuO and Cu, though the real one is stable.", "r²SCAN puts Cu's and Ag's filled d levels too high, so such a compound's gap is typically 0.8 to 1.5 eV too narrow, and can close."], "caution": "Some of these results are doubtful; see the notes after them.", "structure": {"cell": {"a": 4.326, "c": 6.856}, "sites": [["Cu", "4a", 0, 0, 0], ["B", "4b", 0, 0, 0.5], ["O", "8d", 0.3694, 0.25, 0.125]], "relaxed_in": "r²SCAN", "starting_structure": "a guess, made by putting other elements into a known structure and scaling its cell"}, "values": {"host_band_gap_eV": 2.9, "stable_charges": [0], "further_charges_may_be_stable": true, "transition_levels": [], "formation_energy_with_fermi_level_at_valence_band_top_eV": {"0": 2.7}, "formation_energy_with_fermi_level_in_mid_gap_eV": 2.7, "growth_for_these_energies": {"favours_the_defect": "most", "chemical_potentials_from_elements_at_0_K_eV": {"O": -1.92}, "in_equilibrium_with": ["the phases into which the crystal would decompose, in its place", "elemental Cu", "solid CuB₂O₄ from the Materials Project", "solid B₂O₃ from the Materials Project"]}, "opposite_growth": {"chemical_potentials_from_elements_at_0_K_eV": {"O": -1.54}, "in_equilibrium_with": ["the phases into which the crystal would decompose, in its place", "elemental Cu", "solid CuO from the Materials Project"], "adds_to_formation_energy_eV": 0.38}}, "ground_state": {"method": "r²SCAN", "program": "our DFT code", "energy_above_hull_meV_per_atom": 232, "magnetic_order": "none"}, "notes_on_the_results": {"notes": ["Aligned by the mean electrostatic potential, HSE06's valence-band top lies 1.43 eV below r²SCAN's, and its conduction-band bottom 0.35 eV above r²SCAN's, whose gap is 1.12 eV with the supercell's settings. Unless it is said below, a deep level stays put while those edges move, so its depth changes by that edge's shift.", "The defect is neutral at every Fermi level, with no level in the gap.", "At a charge of 0, its 2 nearest B (at first 1.49 Å away) move about 0.15 Å outwards.", "These energies put the crystal 232 meV per atom above its competing phases of other formulas, so it is taken as level with them, which narrows the chemical potentials' range or fixes them.", "No run was made at a negative charge, since the search stops where PBEsol shows no level of the defect's own for more electrons, so such a state isn't ruled out.", "O₂ is taken as no richer than at 1000 K and 1 bar, and all else is at 0 K. No growth is in equilibrium with so unstable a crystal. Its own atoms' chemical potentials are on average 0.23 eV higher than those that are used, and one element's may be many times that, which would shift the formation energies, but not the levels.", "HSE06 often makes so wide a gap too narrow, by a few tenths of an eV or, in the widest, by over 2 eV, so levels may lie further from one edge or both than is given, and one just inside the true gap may be missed. The edges' error also passes into the formation energies of charged states, and of those with a shallow or localised carrier."]}, "run_times": {"this_property": ["Our DFT code, r²SCAN single point (8 atoms, 128 k-points): 5 s on 4 vCPUs (AMD EPYC).", "Our DFT code, HSE06 single point with band energies (8 atoms, 245 k-points, bands at 1 k-point): 13 min on 16 vCPUs (AMD EPYC).", "Our DFT code, r²SCAN single point with band energies (8 atoms, 7×7×7 k-mesh, bands at 4 k-points): 8 s on 4 vCPUs (AMD EPYC).", "Our DFT code, r²SCAN DFPT Γ-point phonons, permittivity and Born charges with their ground state (8 atoms, 7×7×7 k-mesh, further k-points of its own for the field's response): 22 s on 16 vCPUs (AMD EPYC).", "pydefect, finite-size charge corrections, 3 runs: 2 s each on 4 vCPUs (AMD EPYC), summing to 6 s.", "Its runs, timed or not, include those on the perfect crystal, and any on an element, but not those behind its hull of competing phases."]}}